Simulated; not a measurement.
{"fragment": "Pt(CH3C(O)CHC(CH2)O)(acac)", "formula": "PtC10H13O4", "abbreviations": {"acac": "acetylacetonate, C5H7O2"}, "face": "Pt(111)", "about": "Part of a network of reactions for the thermal atomic layer deposition of Pt on itself. The slab was cut from the crystal at rev-vdW-DF2's lattice (a = 3.954 Å), and is 6.8 Å thick, with its lowest 50% of atoms held. In rev-vdW-DF2's tests of this slab with Cl, CO and an adatom, a finer k-mesh than the energies' moved an energy of adsorption by up to 0.02 eV (1.5%), a wider cell (where the site was the same) by 0.03 eV (1.7%), and more held layers by 0.04 eV (2.7%), where the percentages are of those energies' mean size.", "method": "Plane-wave PAW DFT. rev-vdW-DF2 made the structures and vibrations, from starts that learned potentials proposed, and r²SCAN+rVV10, optB88-vdW and RPBE are single points on those structures. optB88-vdW is close kin to rev-vdW-DF2, so their agreement shows little, and RPBE has no dispersion, so it binds large fragments too weakly. A star marks what is adsorbed. Each fragment is alone in its cell on a clean face, where a film that grows is crowded and rough. Energies are electronic, with no zero-point energy unless they say so. The slab is Pt100, with its lowest 50 atoms held, in a cell of 1.69 nm² by 25 Å, with a dipole correction. Its k-mesh is 2×2 shifted for structures and 2×2 shifted for energies, which are extrapolated from a Gaussian smearing of 0.2 eV. Each energy had a search for lower electronic states. rev-vdW-DF2's also tested for a magnet, and the other methods have spin only where it found one. Free molecules and solids were relaxed in rev-vdW-DF2 too, in cells and meshes of their own, and each method has one cutoff for them and the slab. Atoms count as bonded within 1.22 times the sum of their covalent radii plus 0.1 Å, and hollows of different stacking aren't told apart. Wavenumbers are with the slab held still, so by the reduced mass the stretch of a bond to one of its atoms is too low, by up to about half where that atom is much the lighter.", "search": "The learned potential PET-MAD relaxed 112 starts, which were made by docking it at random sites. It then tried 96 changes to the lowest. Another learned potential relaxed 144 more starts. DFT relaxed 4 of the proposed structures.", "known_errors": ["Against 9 binding energies of H, O and small molecules on Ru, Rh and Ir, derived from measurements, the mean absolute error was 0.33 eV (29% of the mean size) in rev-vdW-DF2, 0.49 (43%) in r²SCAN+rVV10, 0.33 (29%) in optB88-vdW and 0.29 (25%) in RPBE. In rev-vdW-DF2, all of them were too strong. RPBE's error is mostly that of NH₃ and two alkanes, which it binds too weakly or not at all. In rev-vdW-DF2, 7 differences between them of over 0.2 eV (0.61 on average) were 25% off, and 100% had the right sign. So rev-vdW-DF2 missed our pass mark (0.2 eV and 25%, with differences under 50% off and 85% right in sign). Trends between faces are barely tested. No measured case had a halogen, a precursor or a large ligand, or was on Mo or a compound.", "In all 26 whole reactions that were checked against tabulated enthalpies (of metal halides, carbonyls and RuO₄), all four methods put the way from the gaseous precursor to the film too far uphill, by a mean 1.6 to 1.9 eV a molecule (47% to 57% of the mean size). Their spread doesn't show this error, and how it's shared among the steps is unknown.", "A random 75 early fragments were searched again, about three times as hard and from another seed. In rev-vdW-DF2 that found a state over 0.1 eV lower (3% of a mean formation energy) in 6 of them, by at most 0.8 eV. The larger ones among them had had about 50 to 65 starts on PET-MAD, where later ones have 112."], "first_starts_that_became_something_else_on_PET-MAD": {"Pt(CH3C(O)CHC(CH2)O)(CH3C(O)CC(CH3)O)* + H*": 1}, "formation_energy_eV": {"reaction": "Pt(solid) + 10 CH4(g) + 4 H2O(g) → Pt(CH3C(O)CHC(CH2)O)(acac)* + 17.5 H2(g)", "rev-vdW-DF2": 9.89, "r²SCAN+rVV10": 10.58, "optB88-vdW": 9.49, "RPBE": 14.76, "range": "5.27 eV, 47% of their mean size (1.09 eV without RPBE)", "signs": "agree"}, "in_rev-vdW-DF2": {"bonded": "Pt to 1 Pt; C to 1 Pt (×4)", "bonds_to_the_slab_Å": {"Pt1–Pt(s)": [2.79], "C2–Pt(s)": [2.1], "C7–Pt(s)": [2.21], "C19–Pt(s)": [2.23], "C21–Pt(s)": [2.15]}, "own_bonds_Å": {"C2–C5": 1.47, "Pt1–O6": 2.0, "C5–O6": 1.29, "C5–C7": 1.46, "C7–C9": 1.45, "C9–C10": 1.5, "Pt1–O14": 2.01, "C9–O14": 1.27, "C15–C19": 1.52, "Pt1–O20": 1.96, "C19–O20": 1.33, "C19–C21": 1.51, "C21–C23": 1.45, "C23–C24": 1.5, "Pt1–O28": 2.0, "C23–O28": 1.28}, "bader_charge_e": 0.27, "bader_charges_e": {"Pt1": 1.02, "C2": -0.05, "C5": 0.74, "O6": -1.03, "C7": -0.09, "C9": 0.8, "C10": 0.01, "O14": -1.04, "C15": 0.02, "C19": 0.61, "O20": -0.97, "C21": -0.07, "C23": 0.76, "C24": 0.02, "O28": -1.03}, "work_function_eV": {"clean": 5.94, "with_it": 4.72}, "d_band_centre_of_the_bonded_atoms_when_clean_eV": -2.17, "largest_move_of_a_slab_atom_Å": 0.22, "wavenumbers_cm-1": "46 49 76 82 103 113 116 144 162 185 189 200 208 238 242 250 263 284 292 295 307 322 340 403 423 438 464 479 500 552 595 613 649 667 692 694 763 814 864 895 927 934 943 977 983 989 994 1001 1009 1015 1043 1110 1169 1179 1213 1258 1336 1337 1342 1366 1378 1396 1399 1402 1403 1414 1415 1420 1429 1459 1500 2909 2919 2929 2976 2977 2980 2989 2997 3004 3023 3042 3045 3059", "poses_and_their_eV_above_it_on_the_structures_mesh": [["Pt to 1 Pt; C to 1 Pt (×4)", 0.0], ["Pt to 1 Pt; C to 1 Pt (×3)", 0.03], ["C to 1 Pt (×2)", 0.26], ["C to 1 Pt (×3)", 0.36]], "structure_Å": "Pt1 0.00 0.00 2.85; C2 3.53 -2.28 2.25; H3 4.22 -1.53 2.66; H4 3.77 -3.30 2.58; C5 2.13 -1.92 2.46; O6 1.88 -0.70 2.81; C7 1.10 -2.93 2.27; H8 1.50 -3.95 2.26; C9 -0.23 -2.87 2.85; C10 -0.91 -4.14 3.25; H11 -0.60 -4.98 2.61; H12 -2.00 -4.03 3.21; H13 -0.62 -4.37 4.29; O14 -0.85 -1.80 3.13; C15 0.95 4.08 2.91; H16 0.70 4.12 3.99; H17 2.04 4.04 2.81; H18 0.57 4.99 2.42; C19 0.31 2.83 2.33; O20 0.88 1.75 2.88; C21 -1.19 2.91 2.20; H22 -1.54 3.95 2.35; C23 -2.11 1.96 2.81; C24 -3.46 2.42 3.26; H25 -4.21 1.63 3.09; H26 -3.41 2.62 4.34; H27 -3.78 3.34 2.74; O28 -1.83 0.75 3.11; Pt(s) -0.42 0.05 0.09; Pt(s) 3.77 -2.31 0.16; Pt(s) 0.94 -2.42 0.13; Pt(s) 0.92 2.59 0.20; Pt(s) -1.84 2.53 0.18"}, "run_times": ["a search for a fragment's poses with the learned potential PET-MAD (128 atoms): 1,277 s on 16 vCPUs (Intel Xeon).", "relaxations with a learned potential, and not DFT (128 atoms): 37 s on one shared H100.", "rev-vdW-DF2 relaxation of a slab, 5 runs (100 to 128 atoms): 124 to 1,349 s each on 16 vCPUs (AMD EPYC, Intel Xeon).", "rev-vdW-DF2 single point on a slab, with a search for lower electronic states, 4 runs (100 to 128 atoms): 39 to 1,428 s each on 16 vCPUs (AMD EPYC, Intel Xeon).", "r²SCAN+rVV10 single point on a slab, with a search for lower electronic states, 2 runs (100 to 128 atoms): 258 to 544 s each on 16 vCPUs (AMD EPYC, Intel Xeon).", "optB88-vdW single point on a slab, with a search for lower electronic states, 2 runs (100 to 128 atoms): 83 to 212 s each on 16 vCPUs (AMD EPYC, Intel Xeon).", "RPBE single point on a slab, with a search for lower electronic states, 2 runs (100 to 128 atoms): 129 to 174 s each on 16 vCPUs (Intel Xeon).", "rev-vdW-DF2 force constants of an adsorbate by finite differences in the DFT code, 5 runs (128 atoms): 1,342 to 5,565 s each on 16 vCPUs (AMD EPYC, Intel Xeon)."]}